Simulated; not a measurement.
{"material": "CuPd(110) on Pb-ended PbTiO₃(100) (tetragonal perovskite structure)", "family": "metal films on oxides and halides", "design": {"metal": "CuPd(110)", "substrate": "PbTiO3(100):Pb"}, "interface": "CuPd(110) on Pb-ended PbTiO₃(100) (tetragonal perovskite structure)", "metal_structure": "caesium chloride", "model": "A clean film on a clean face, at 0 K. It is strained to a common cell with at least six of its atoms to a layer, and never to a smaller one or a multiple of that, even where the two lattices match, so it usually meets the face at many different sites. The work of adhesion is the work to part them, or twice the metal's surface energy if that is less. The contact angle follows from it by the Young–Dupré equation.", "method": "r²SCAN+rVV10 with PAW at 450 eV, in the DFT code. The learned potential PET-MAD searched for the face's reconstruction and the film's placing, and DFT relaxed the lowest that it found, with the ceramic's lower half held and the film's outer layers rigid. There is no dipole correction. Each material's crystal and surface energy, and an insulator's band edges, were calculated once beforehand, and aren't among this design's timed runs.", "check_against_measurements": {"summary": "The work of adhesion was compared with published wetting, mostly read at second hand (Harding 1970, Ogino 1973, Li 1992, Gladkikh 2015, and others). Nearly all is of liquid drops, whose works were divided by 0.78, the median ratio of the liquids' measured tensions to the calculated surface energies. On 46 pairs, changes were 0.73 J/m² off, against 0.84 for predicting none, but changes of substrate alone were no better than predicting none, and Fe, Co and Ni on silica came out about 1 J/m² too low. So the least change is supported only for a change of metal. A single contact angle, fitted to all pairs, does better, at 0.60. Pairs that reacted in the laboratory were left out, though some are allowed here, such as Ti on MgO. The angle was not scored, and the height and the barrier are unchecked. Three pairs that were found later, on Y₂O₃ and BaTiO₃, were missed by 0.4 to 0.6 J/m², and leave those figures nearly as they are. Only 16 of the listed crystals were compared, so the rest are unchecked, as are films of Sb, Bi and compounds.", "properties": {"work of adhesion": {"bar": "missed, with an error in a change of 0.73 J/m² where at most 0.45 was allowed, and 73% of signs right where 80% were needed", "least_change_taken_as_resolved": "0.8 J/m²"}}, "failed": {"a work of adhesion's change between two substrates": "an error in a change of 0.68 J/m², against a bar of 0.45 and 0.60 for predicting no change"}}, "warnings": ["This face's ending names its highest atoms, or an ionic crystal's highest cation, which needn't make up its whole outer plane.", "There is no Hubbard U, and no spin unless the metal is a magnet, so electrons that pass to the oxide's cations are poorly described.", "There is no spin–orbit coupling, which weakens the bonds of metallic bismuth, and lowers the conduction edge of a compound of lead or bismuth.", "The film is perfectly ordered, and none of its elements is let gather at a face. Its contact angle is only formal."], "work_of_adhesion_J_per_m2": 1.21, "work_to_part_J_per_m2": 1.21, "work_to_part_before_sides_relax_J_per_m2": 1.47, "work_to_part_by_PET_MAD_J_per_m2": 0.78, "given_back_as_sides_relax_J_per_m2": {"film": 0.15, "ceramic": 0.11}, "contact_angle_degrees": 112, "metal_surface_energy_J_per_m2": 1.95, "ceramic_surface_energy_mean_of_both_faces_J_per_m2": 1.07, "first_layer_above_highest_ceramic_atom_angstrom": 2.32, "first_layer_to_nearest_ceramic_atom": {"Cu–Ti": {"least_angstrom": 3.88, "mean_angstrom": 4.21, "film_atoms": 4, "film_atoms_near_the_least": 2, "near_means_within_angstrom": 0.35}, "Cu–O": {"least_angstrom": 2.02, "mean_angstrom": 2.44, "film_atoms": 4, "film_atoms_near_the_least": 2, "near_means_within_angstrom": 0.35}, "Cu–Pb": {"least_angstrom": 3.04, "mean_angstrom": 3.15, "film_atoms": 4, "film_atoms_near_the_least": 4, "near_means_within_angstrom": 0.35}, "Pd–Ti": {"least_angstrom": 4.81, "mean_angstrom": 4.94, "film_atoms": 4, "film_atoms_near_the_least": 4, "near_means_within_angstrom": 0.35}, "Pd–O": {"least_angstrom": 3.09, "mean_angstrom": 3.3, "film_atoms": 4, "film_atoms_near_the_least": 3, "near_means_within_angstrom": 0.35}, "Pd–Pb": {"least_angstrom": 2.66, "mean_angstrom": 2.8, "film_atoms": 4, "film_atoms_near_the_least": 3, "near_means_within_angstrom": 0.35}}, "in_the_top_angstrom_of_a_cell_of_the_bare_face": "1 Pb and 1 O", "area_angstrom2": 49.0, "film_principal_strains": [0.0049, -0.0203], "angle_as_laid_between_film_shortest_in_plane_bond_and_face_shortest_repeat_degrees": 55.4, "k_mesh": [6, 2, 1], "electron_barrier_with_HSE06_edges_eV": 1.55, "ceramic_HSE06_gap_on_its_mesh_eV": 2.93, "barrier_range_over_the_middle_atoms_eV": 0.15, "barrier_definition": "The bulk's HSE06 conduction edge, lined up on the electrostatic potential at the slab's middle atoms, less the slab's r²SCAN+rVV10 Fermi level. The range is the span of those atoms' line-ups. That span is between single sites of a thin, relaxed slab, and isn't the mean's error. In 173 test designs the innermost atoms alone moved the mean by at most about 0.25 eV.", "bulk_HSE06_and_r2SCAN_edges_seconds_on_16_CPUs": 9, "crystals": ["PbTiO₃ is indexed in P4mm, with a = 3.874 Å, c = 4.215 Å, as DFT relaxed it. It started from the Crystallography Open Database's entry 2107521, which PET-MAD relaxed first.", "CuPd is indexed in Pm-3m, with a = 2.966 Å, as DFT relaxed it. It started from the Crystallography Open Database's entry 9008813, which PET-MAD relaxed first."], "structure_relaxed_by_PET_MAD": {"cell_angstrom": [[0.0, 4.215, 0.0], [-11.623, 0.0, 0.0], [0.0, 0.0, 29.602]], "elements": ["Ti", "Ti", "Ti", "O", "O", "O", "O", "O", "O", "Pb", "Pb", "Pb", "O", "O", "O", "Ti", "Ti", "Ti", "O", "O", "O", "O", "O", "O", "Pb", "Pb", "Pb", "O", "O", "O", "Ti", "Ti", "Ti", "O", "O", "O", "O", "O", "O", "Pb", "Pb", "Pb", "O", "O", "O", "Pd", "Pd", "Pd", "Pd", "Cu", "Cu", "Cu", "Cu", "Pd", "Pd", "Pd", "Pd", "Cu", "Cu", "Cu", "Cu", "Pd", "Pd", "Pd", "Pd", "Cu", "Cu", "Cu", "Cu", "Pd", "Pd", "Pd", "Pd", "Cu", "Cu", "Cu", "Cu"], "positions_angstrom": [[-5.812, 1.942, 5.698], [-1.937, 1.942, 5.698], [-9.686, 1.942, 5.698], [-5.812, 3.693, 5.649], [-1.938, 3.693, 5.649], [-9.686, 3.693, 5.649], [-7.749, 1.622, 5.5], [-3.875, 1.622, 5.5], [-0.0, 1.622, 5.5], [-7.749, 4.158, 7.38], [-3.874, 4.158, 7.38], [0.0, 4.158, 7.38], [-5.812, 1.634, 7.504], [-1.938, 1.634, 7.504], [-9.686, 1.634, 7.504], [-5.812, 1.966, 9.474], [-1.937, 1.966, 9.474], [-9.686, 1.966, 9.474], [-5.812, 3.73, 9.474], [-1.937, 3.73, 9.474], [-9.686, 3.73, 9.474], [-7.749, 1.606, 9.474], [-3.874, 1.606, 9.474], [0.0, 1.606, 9.474], [-7.748, 0.046, 11.373], [-3.886, 0.035, 11.377], [0.02, 0.04, 11.384], [-5.807, 1.612, 11.389], [-1.932, 1.6, 11.386], [-9.69, 1.613, 11.392], [-5.798, 1.977, 13.408], [-1.931, 1.979, 13.366], [-9.687, 1.978, 13.418], [-5.81, 3.757, 13.389], [-1.933, 3.753, 13.359], [-9.666, 3.757, 13.395], [-7.741, 1.614, 13.332], [-3.88, 1.615, 13.349], [-11.604, 1.616, 13.368], [-7.742, -0.009, 15.132], [-3.809, 0.075, 15.259], [-0.067, 0.099, 15.298], [-5.844, 1.638, 15.296], [-1.946, 1.583, 15.225], [-9.618, 1.642, 15.306], [-4.762, 4.048, 17.863], [-7.662, 4.031, 17.834], [-10.545, 4.054, 17.863], [-13.463, 4.071, 17.814], [-6.16, 1.933, 17.256], [-9.176, 1.939, 17.254], [-12.018, 1.966, 17.74], [-14.905, 1.963, 17.704], [-4.8, 1.938, 19.794], [-7.649, 1.931, 19.645], [-10.498, 1.94, 19.807], [-13.468, 1.944, 19.873], [-6.23, 4.038, 19.945], [-9.071, 4.038, 19.948], [-12.001, 4.043, 19.922], [-14.925, 4.043, 19.923], [-4.743, 4.146, 22.004], [-7.649, 4.146, 22.004], [-10.554, 4.146, 22.004], [-13.46, 4.146, 22.004], [-6.196, 2.038, 22.004], [-9.101, 2.038, 22.004], [-12.007, 2.038, 22.004], [-14.913, 2.038, 22.004], [-4.743, 2.038, 24.102], [-7.649, 2.038, 24.102], [-10.554, 2.038, 24.102], [-13.46, 2.038, 24.102], [-6.196, 4.146, 24.102], [-9.101, 4.146, 24.102], [-12.007, 4.146, 24.102], [-14.913, 4.146, 24.102]]}, "structure_relaxed_by_DFT": {"cell_angstrom": [[0.0, 4.215, 0.0], [-11.623, 0.0, 0.0], [0.0, 0.0, 29.602]], "elements": ["Ti", "Ti", "Ti", "O", "O", "O", "O", "O", "O", "Pb", "Pb", "Pb", "O", "O", "O", "Ti", "Ti", "Ti", "O", "O", "O", "O", "O", "O", "Pb", "Pb", "Pb", "O", "O", "O", "Ti", "Ti", "Ti", "O", "O", "O", "O", "O", "O", "Pb", "Pb", "Pb", "O", "O", "O", "Pd", "Pd", "Pd", "Pd", "Cu", "Cu", "Cu", "Cu", "Pd", "Pd", "Pd", "Pd", "Cu", "Cu", "Cu", "Cu", "Pd", "Pd", "Pd", "Pd", "Cu", "Cu", "Cu", "Cu", "Pd", "Pd", "Pd", "Pd", "Cu", "Cu", "Cu", "Cu"], "positions_angstrom": [[-5.812, 1.942, 5.698], [-1.937, 1.942, 5.698], [-9.686, 1.942, 5.698], [-5.812, 3.693, 5.649], [-1.938, 3.693, 5.649], [-9.686, 3.693, 5.649], [-7.749, 1.622, 5.5], [-3.875, 1.622, 5.5], [-0.0, 1.622, 5.5], [-7.749, 4.158, 7.38], [-3.874, 4.158, 7.38], [0.0, 4.158, 7.38], [-5.812, 1.634, 7.504], [-1.938, 1.634, 7.504], [-9.686, 1.634, 7.504], [-5.812, 1.966, 9.474], [-1.937, 1.966, 9.474], [-9.686, 1.966, 9.474], [-5.812, 3.73, 9.474], [-1.937, 3.73, 9.474], [-9.686, 3.73, 9.474], [-7.749, 1.606, 9.474], [-3.874, 1.606, 9.474], [0.0, 1.606, 9.474], [-7.748, 0.04, 11.349], [-3.884, 0.035, 11.355], [0.014, 0.037, 11.359], [-5.806, 1.618, 11.387], [-1.93, 1.611, 11.385], [-9.691, 1.62, 11.392], [-5.801, 1.983, 13.384], [-1.933, 1.988, 13.351], [-9.687, 1.985, 13.393], [-5.82, 3.768, 13.372], [-1.935, 3.771, 13.371], [-9.665, 3.768, 13.382], [-7.744, 1.629, 13.302], [-3.881, 1.633, 13.325], [-11.608, 1.634, 13.347], [-7.743, 0.019, 15.086], [-3.81, 0.106, 15.213], [-0.059, 0.127, 15.248], [-5.856, 1.651, 15.268], [-1.95, 1.603, 15.202], [-9.605, 1.652, 15.278], [-4.75, 4.008, 17.746], [-7.669, 3.988, 17.729], [-10.583, 4.01, 17.744], [-13.473, 4.022, 17.711], [-6.149, 1.893, 17.249], [-9.203, 1.897, 17.257], [-12.049, 1.921, 17.672], [-14.892, 1.92, 17.64], [-4.805, 1.907, 19.689], [-7.662, 1.898, 19.574], [-10.518, 1.908, 19.703], [-13.48, 1.915, 19.773], [-6.231, 4.004, 19.812], [-9.096, 4.005, 19.812], [-12.018, 4.014, 19.802], [-14.934, 4.014, 19.8], [-4.757, 4.13, 21.865], [-7.663, 4.13, 21.865], [-10.568, 4.13, 21.865], [-13.474, 4.13, 21.865], [-6.21, 2.022, 21.865], [-9.116, 2.022, 21.865], [-12.021, 2.022, 21.865], [-14.927, 2.022, 21.865], [-4.757, 2.022, 23.962], [-7.663, 2.022, 23.962], [-10.568, 2.022, 23.962], [-13.474, 2.022, 23.962], [-6.21, 4.13, 23.962], [-9.116, 4.13, 23.962], [-12.021, 4.13, 23.962], [-14.927, 4.13, 23.962]]}, "run_times": ["search of a film's placings with PET-MAD (77 atoms): 45 s on 16 vCPUs (AMD EPYC).", "r²SCAN+rVV10 relaxation of a slab, 5 runs (32 to 77 atoms): 31 to 275 s each on 16 vCPUs (AMD EPYC, Intel Xeon).", "r²SCAN+rVV10 levels of a slab (77 atoms): 168 s on 16 vCPUs (Intel Xeon)."]}